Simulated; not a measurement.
{"series": "A film of polar (Pca2₁) Hf₀.₅Zr₀.₅O₂ (111), 6 cation planes thick, at the polar bulk's lattice, between two like electrodes, with 1 O removed for each outermost cation at the top face", "what_changes": "both electrodes", "about": "These values are gathered from the members' own records, and the series may have further members that aren't given here. A pair of members is compared in the methods that have both. The methods disagree on it if two put it in opposite orders, each by more than any stated margin, and it's otherwise too close to tell if one is within that margin. Signs are counted likewise. A percentage is null where the mean size is within the margin. Agreement between methods doesn't show that they're right.", "quantities": [{"quantity": "the electron barrier at the top electrode, with the polarisation pointing towards it, with HSE06's band edges, in eV", "methods_and_checks": ["Each is a shorted, periodic stack at 0 K, relaxed in r²SCAN+rVV10 in VASP from one domain, with interfaces that the learned potential PET-MAD proposed. The other methods are single points on that structure. The electrodes are strained onto the film, by amounts and in cells that can differ between members. An alloy is one ordered arrangement. A stack with an electrode of pure Fe, Co or Ni has collinear spin, and any other has no spin, even if it's magnetic. A barrier is the distance from the Fermi level to the film's band edge, extrapolated to its outermost cations along the straight line of the electrostatic potential at its middle's atoms, whose slope is the field. In a polar (001) fluorite that line is fitted with a tail from each face, which falls to 31% a plane, so its field is the one that the middle would have without the faces' distortions. The values with HSE06's edges are r²SCAN+rVV10's, moved by HSE06's shift of the edge in the film's bulk, so for one bulk their changes are r²SCAN+rVV10's own. These ideal interfaces miss our marks against measured ones, which are rough, oxidised and full of defects. Our 52 barriers with HSE06's edges are a mean of 0.6 eV (28%) off, counting three that we couldn't calculate as wholly wrong, and their changes between electrodes 0.47 eV (94%), with 71% of signs right. In GaN the Fermi level always came out too near the valence band, by up to 1.2 eV. In our own tests, HSE06 in the whole stack differed from its edges alone by a mean of 0.15 eV, and by up to 0.7 (25%). An electrode twice as thick moved two stacks' barriers by up to 0.07 eV (3%), and Quantum ESPRESSO matched VASP's PBEsol barriers to a mean of 0.01 eV (under 1%). Faces of nearly the same energy can have very different barriers, and the search can miss a lower one. Between HfO₂, Hf₀.₅Zr₀.₅O₂ and ZrO₂ on one electrode, beyond the usual shift between those films, 30% of the barriers differed by over 0.25 eV (14% of their mean), and the worst by 2.5 eV, which can reverse the change on switching. So such a difference may come from the face that was found, and not from the film or electrode."], "members": [{"member": "Ir(111)", "note": "Its cell has 45 Å², with an electrode strained by up to 2%.", "HSE06's edges on r²SCAN+rVV10's line-up": 1.75}, {"member": "Pt(111)", "note": "Its cell has 45 Å², with an electrode strained by up to 3%. It has doubts on a distorted electrode.", "HSE06's edges on r²SCAN+rVV10's line-up": 1.62}, {"member": "Rh(111)", "note": "Its cell has 45 Å², with an electrode strained by up to 3%.", "HSE06's edges on r²SCAN+rVV10's line-up": 1.77}, {"member": "Ru(0001)", "note": "Its cell has 45 Å², with an electrode strained by up to 3%.", "HSE06's edges on r²SCAN+rVV10's line-up": 1.85}]}, {"quantity": "the electron barrier at the top electrode, with the polarisation pointing towards it, in eV", "methods_and_checks": ["Each is a shorted, periodic stack at 0 K, relaxed in r²SCAN+rVV10 in VASP from one domain, with interfaces that the learned potential PET-MAD proposed. The other methods are single points on that structure. The electrodes are strained onto the film, by amounts and in cells that can differ between members. An alloy is one ordered arrangement. A stack with an electrode of pure Fe, Co or Ni has collinear spin, and any other has no spin, even if it's magnetic. A barrier is the distance from the Fermi level to the film's band edge, extrapolated to its outermost cations along the straight line of the electrostatic potential at its middle's atoms, whose slope is the field. In a polar (001) fluorite that line is fitted with a tail from each face, which falls to 31% a plane, so its field is the one that the middle would have without the faces' distortions. These ideal interfaces miss our marks against measured ones, which are rough, oxidised and full of defects. Our 52 barriers with HSE06's edges are a mean of 0.6 eV (28%) off, counting three that we couldn't calculate as wholly wrong, and their changes between electrodes 0.47 eV (94%), with 71% of signs right. In GaN the Fermi level always came out too near the valence band, by up to 1.2 eV. In our own tests, HSE06 in the whole stack differed from its edges alone by a mean of 0.15 eV, and by up to 0.7 (25%). An electrode twice as thick moved two stacks' barriers by up to 0.07 eV (3%), and Quantum ESPRESSO matched VASP's PBEsol barriers to a mean of 0.01 eV (under 1%). Faces of nearly the same energy can have very different barriers, and the search can miss a lower one. Between HfO₂, Hf₀.₅Zr₀.₅O₂ and ZrO₂ on one electrode, beyond the usual shift between those films, 30% of the barriers differed by over 0.25 eV (14% of their mean), and the worst by 2.5 eV, which can reverse the change on switching. So such a difference may come from the face that was found, and not from the film or electrode."], "members": [{"member": "Ir(111)", "note": "Its cell has 45 Å², with an electrode strained by up to 2%.", "r²SCAN+rVV10": 1.33, "PBEsol": 1.14, "LDA": 1.09, "RPBE": 1.21, "TASK": 1.57}, {"member": "Pt(111)", "note": "Its cell has 45 Å², with an electrode strained by up to 3%. It has doubts on a distorted electrode.", "r²SCAN+rVV10": 1.2, "PBEsol": 1.03, "LDA": 0.98, "RPBE": 1.09, "TASK": 1.44}, {"member": "Rh(111)", "note": "Its cell has 45 Å², with an electrode strained by up to 3%.", "r²SCAN+rVV10": 1.35, "PBEsol": 1.17, "LDA": 1.12, "RPBE": 1.22, "TASK": 1.59}, {"member": "Ru(0001)", "note": "Its cell has 45 Å², with an electrode strained by up to 3%.", "r²SCAN+rVV10": 1.43, "PBEsol": 1.22, "LDA": 1.17, "RPBE": 1.28, "TASK": 1.66}], "agreement": {"margin": 0.05, "all methods": {"on_each_member's_sign": {"agree": 4, "disagree": 0}, "on_each_pair's_order": {"agree": 4, "disagree": 0, "too_close_to_tell": 2}}, "PBEsol against r²SCAN+rVV10": {"on_each_member's_sign": {"agree": 4, "disagree": 0}, "on_each_pair's_order": {"agree": 4, "disagree": 0, "too_close_to_tell": 2}, "mean_difference": -0.188, "mean_absolute_difference_as_percent_of_the_mean_size": 14.1, "mean_absolute_difference_in_changes_between_members_as_percent_of_their_mean_size": 18.3}, "LDA against r²SCAN+rVV10": {"on_each_member's_sign": {"agree": 4, "disagree": 0}, "on_each_pair's_order": {"agree": 4, "disagree": 0, "too_close_to_tell": 2}, "mean_difference": -0.237, "mean_absolute_difference_as_percent_of_the_mean_size": 17.9, "mean_absolute_difference_in_changes_between_members_as_percent_of_their_mean_size": 18.3}, "RPBE against r²SCAN+rVV10": {"on_each_member's_sign": {"agree": 4, "disagree": 0}, "on_each_pair's_order": {"agree": 5, "disagree": 0, "too_close_to_tell": 1}, "mean_difference": -0.128, "mean_absolute_difference_as_percent_of_the_mean_size": 9.6, "mean_absolute_difference_in_changes_between_members_as_percent_of_their_mean_size": 18.3}, "TASK against r²SCAN+rVV10": {"on_each_member's_sign": {"agree": 4, "disagree": 0}, "on_each_pair's_order": {"agree": 5, "disagree": 0, "too_close_to_tell": 1}, "mean_difference": 0.237, "mean_absolute_difference_as_percent_of_the_mean_size": 17.9, "mean_absolute_difference_in_changes_between_members_as_percent_of_their_mean_size": 4.2}}}, {"quantity": "the electron barrier at the top electrode, with the polarisation pointing away from it, with HSE06's band edges, in eV", "methods_and_checks": ["Each is a shorted, periodic stack at 0 K, relaxed in r²SCAN+rVV10 in VASP from one domain, with interfaces that the learned potential PET-MAD proposed. The other methods are single points on that structure. The electrodes are strained onto the film, by amounts and in cells that can differ between members. An alloy is one ordered arrangement. A stack with an electrode of pure Fe, Co or Ni has collinear spin, and any other has no spin, even if it's magnetic. A barrier is the distance from the Fermi level to the film's band edge, extrapolated to its outermost cations along the straight line of the electrostatic potential at its middle's atoms, whose slope is the field. In a polar (001) fluorite that line is fitted with a tail from each face, which falls to 31% a plane, so its field is the one that the middle would have without the faces' distortions. The values with HSE06's edges are r²SCAN+rVV10's, moved by HSE06's shift of the edge in the film's bulk, so for one bulk their changes are r²SCAN+rVV10's own. These ideal interfaces miss our marks against measured ones, which are rough, oxidised and full of defects. Our 52 barriers with HSE06's edges are a mean of 0.6 eV (28%) off, counting three that we couldn't calculate as wholly wrong, and their changes between electrodes 0.47 eV (94%), with 71% of signs right. In GaN the Fermi level always came out too near the valence band, by up to 1.2 eV. In our own tests, HSE06 in the whole stack differed from its edges alone by a mean of 0.15 eV, and by up to 0.7 (25%). An electrode twice as thick moved two stacks' barriers by up to 0.07 eV (3%), and Quantum ESPRESSO matched VASP's PBEsol barriers to a mean of 0.01 eV (under 1%). Faces of nearly the same energy can have very different barriers, and the search can miss a lower one. Between HfO₂, Hf₀.₅Zr₀.₅O₂ and ZrO₂ on one electrode, beyond the usual shift between those films, 30% of the barriers differed by over 0.25 eV (14% of their mean), and the worst by 2.5 eV, which can reverse the change on switching. So such a difference may come from the face that was found, and not from the film or electrode."], "members": [{"member": "Ir(111)", "note": "Its cell has 45 Å², with an electrode strained by up to 2%.", "HSE06's edges on r²SCAN+rVV10's line-up": 2.05}, {"member": "Pt(111)", "note": "Its cell has 45 Å², with an electrode strained by up to 3%. It has doubts on a distorted electrode.", "HSE06's edges on r²SCAN+rVV10's line-up": 2.04}, {"member": "Rh(111)", "note": "Its cell has 45 Å², with an electrode strained by up to 3%.", "HSE06's edges on r²SCAN+rVV10's line-up": 2.07}, {"member": "Ru(0001)", "note": "Its cell has 45 Å², with an electrode strained by up to 3%.", "HSE06's edges on r²SCAN+rVV10's line-up": 1.98}]}, {"quantity": "the electron barrier at the top electrode, with the polarisation pointing away from it, in eV", "methods_and_checks": ["Each is a shorted, periodic stack at 0 K, relaxed in r²SCAN+rVV10 in VASP from one domain, with interfaces that the learned potential PET-MAD proposed. The other methods are single points on that structure. The electrodes are strained onto the film, by amounts and in cells that can differ between members. An alloy is one ordered arrangement. A stack with an electrode of pure Fe, Co or Ni has collinear spin, and any other has no spin, even if it's magnetic. A barrier is the distance from the Fermi level to the film's band edge, extrapolated to its outermost cations along the straight line of the electrostatic potential at its middle's atoms, whose slope is the field. In a polar (001) fluorite that line is fitted with a tail from each face, which falls to 31% a plane, so its field is the one that the middle would have without the faces' distortions. These ideal interfaces miss our marks against measured ones, which are rough, oxidised and full of defects. Our 52 barriers with HSE06's edges are a mean of 0.6 eV (28%) off, counting three that we couldn't calculate as wholly wrong, and their changes between electrodes 0.47 eV (94%), with 71% of signs right. In GaN the Fermi level always came out too near the valence band, by up to 1.2 eV. In our own tests, HSE06 in the whole stack differed from its edges alone by a mean of 0.15 eV, and by up to 0.7 (25%). An electrode twice as thick moved two stacks' barriers by up to 0.07 eV (3%), and Quantum ESPRESSO matched VASP's PBEsol barriers to a mean of 0.01 eV (under 1%). Faces of nearly the same energy can have very different barriers, and the search can miss a lower one. Between HfO₂, Hf₀.₅Zr₀.₅O₂ and ZrO₂ on one electrode, beyond the usual shift between those films, 30% of the barriers differed by over 0.25 eV (14% of their mean), and the worst by 2.5 eV, which can reverse the change on switching. So such a difference may come from the face that was found, and not from the film or electrode."], "members": [{"member": "Ir(111)", "note": "Its cell has 45 Å², with an electrode strained by up to 2%.", "r²SCAN+rVV10": 1.62, "PBEsol": 1.39, "LDA": 1.34, "RPBE": 1.46, "TASK": 1.93}, {"member": "Pt(111)", "note": "Its cell has 45 Å², with an electrode strained by up to 3%. It has doubts on a distorted electrode.", "r²SCAN+rVV10": 1.62, "PBEsol": 1.41, "LDA": 1.36, "RPBE": 1.46, "TASK": 1.91}, {"member": "Rh(111)", "note": "Its cell has 45 Å², with an electrode strained by up to 3%.", "r²SCAN+rVV10": 1.65, "PBEsol": 1.42, "LDA": 1.37, "RPBE": 1.48, "TASK": 1.95}, {"member": "Ru(0001)", "note": "Its cell has 45 Å², with an electrode strained by up to 3%.", "r²SCAN+rVV10": 1.56, "PBEsol": 1.32, "LDA": 1.27, "RPBE": 1.39, "TASK": 1.85}], "agreement": {"margin": 0.05, "all methods": {"on_each_member's_sign": {"agree": 4, "disagree": 0}, "on_each_pair's_order": {"agree": 3, "disagree": 0, "too_close_to_tell": 3}}, "PBEsol against r²SCAN+rVV10": {"on_each_member's_sign": {"agree": 4, "disagree": 0}, "on_each_pair's_order": {"agree": 3, "disagree": 0, "too_close_to_tell": 3}, "mean_difference": -0.228, "mean_absolute_difference_as_percent_of_the_mean_size": 14.1, "mean_absolute_difference_in_changes_between_members_as_percent_of_their_mean_size": null}, "LDA against r²SCAN+rVV10": {"on_each_member's_sign": {"agree": 4, "disagree": 0}, "on_each_pair's_order": {"agree": 3, "disagree": 0, "too_close_to_tell": 3}, "mean_difference": -0.277, "mean_absolute_difference_as_percent_of_the_mean_size": 17.2, "mean_absolute_difference_in_changes_between_members_as_percent_of_their_mean_size": null}, "RPBE against r²SCAN+rVV10": {"on_each_member's_sign": {"agree": 4, "disagree": 0}, "on_each_pair's_order": {"agree": 3, "disagree": 0, "too_close_to_tell": 3}, "mean_difference": -0.165, "mean_absolute_difference_as_percent_of_the_mean_size": 10.2, "mean_absolute_difference_in_changes_between_members_as_percent_of_their_mean_size": null}, "TASK against r²SCAN+rVV10": {"on_each_member's_sign": {"agree": 4, "disagree": 0}, "on_each_pair's_order": {"agree": 3, "disagree": 0, "too_close_to_tell": 3}, "mean_difference": 0.297, "mean_absolute_difference_as_percent_of_the_mean_size": 18.4, "mean_absolute_difference_in_changes_between_members_as_percent_of_their_mean_size": null}}}, {"quantity": "the upward polarisation in the film's middle, as a share of the bulk's at the same strain, after relaxing from the upward state", "methods_and_checks": ["Each is a shorted, periodic stack at 0 K, relaxed in r²SCAN+rVV10 in VASP from one domain, with interfaces that the learned potential PET-MAD proposed. The other methods are single points on that structure. The electrodes are strained onto the film, by amounts and in cells that can differ between members. An alloy is one ordered arrangement. A stack with an electrode of pure Fe, Co or Ni has collinear spin, and any other has no spin, even if it's magnetic. The barriers' changes on switching also miss our mark. Eight are a mean of 0.7 eV (130%) from measured ones, which is worse than guessing no change. SrRuO₃'s screening length on BaTiO₃ is 2.1 and 3.4 times two measured ones. An electrode twice as thick moved two stacks' changes by 0.05 eV (14 and 10%). Faces of nearly the same energy can have very different barriers, and the search can miss a lower one. Between HfO₂, Hf₀.₅Zr₀.₅O₂ and ZrO₂ on one electrode, beyond the usual shift between those films, 30% of the barriers differed by over 0.25 eV (14% of their mean), and the worst by 2.5 eV, which can reverse the change on switching. So such a difference may come from the face that was found, and not from the film or electrode."], "members": [{"member": "Ir(111)", "note": "Its cell has 45 Å², with an electrode strained by up to 2%.", "r²SCAN+rVV10": 0.74}, {"member": "Pt(111)", "note": "Its cell has 45 Å², with an electrode strained by up to 3%. It has doubts on a distorted electrode.", "r²SCAN+rVV10": 0.59}, {"member": "Rh(111)", "note": "Its cell has 45 Å², with an electrode strained by up to 3%.", "r²SCAN+rVV10": 0.78}, {"member": "Ru(0001)", "note": "Its cell has 45 Å², with an electrode strained by up to 3%.", "r²SCAN+rVV10": 0.86}]}, {"quantity": "the downward polarisation in the film's middle, as a share of the bulk's at the same strain, after relaxing from the downward state", "methods_and_checks": ["Each is a shorted, periodic stack at 0 K, relaxed in r²SCAN+rVV10 in VASP from one domain, with interfaces that the learned potential PET-MAD proposed. The other methods are single points on that structure. The electrodes are strained onto the film, by amounts and in cells that can differ between members. An alloy is one ordered arrangement. A stack with an electrode of pure Fe, Co or Ni has collinear spin, and any other has no spin, even if it's magnetic. The barriers' changes on switching also miss our mark. Eight are a mean of 0.7 eV (130%) from measured ones, which is worse than guessing no change. SrRuO₃'s screening length on BaTiO₃ is 2.1 and 3.4 times two measured ones. An electrode twice as thick moved two stacks' changes by 0.05 eV (14 and 10%). Faces of nearly the same energy can have very different barriers, and the search can miss a lower one. Between HfO₂, Hf₀.₅Zr₀.₅O₂ and ZrO₂ on one electrode, beyond the usual shift between those films, 30% of the barriers differed by over 0.25 eV (14% of their mean), and the worst by 2.5 eV, which can reverse the change on switching. So such a difference may come from the face that was found, and not from the film or electrode."], "members": [{"member": "Ir(111)", "note": "Its cell has 45 Å², with an electrode strained by up to 2%.", "r²SCAN+rVV10": 1.2}, {"member": "Pt(111)", "note": "Its cell has 45 Å², with an electrode strained by up to 3%. It has doubts on a distorted electrode.", "r²SCAN+rVV10": 1.24}, {"member": "Rh(111)", "note": "Its cell has 45 Å², with an electrode strained by up to 3%.", "r²SCAN+rVV10": 1.16}, {"member": "Ru(0001)", "note": "Its cell has 45 Å², with an electrode strained by up to 3%.", "r²SCAN+rVV10": 1.18}]}, {"quantity": "the top electrode's electron barrier with the polarisation pointing away from it, less that with it pointing towards it, in eV", "methods_and_checks": ["Each is a shorted, periodic stack at 0 K, relaxed in r²SCAN+rVV10 in VASP from one domain, with interfaces that the learned potential PET-MAD proposed. The other methods are single points on that structure. The electrodes are strained onto the film, by amounts and in cells that can differ between members. An alloy is one ordered arrangement. A stack with an electrode of pure Fe, Co or Ni has collinear spin, and any other has no spin, even if it's magnetic. A barrier is the distance from the Fermi level to the film's band edge, extrapolated to its outermost cations along the straight line of the electrostatic potential at its middle's atoms, whose slope is the field. In a polar (001) fluorite that line is fitted with a tail from each face, which falls to 31% a plane, so its field is the one that the middle would have without the faces' distortions. A cubic electrode on a perovskite starts from one registry in both polarities, and otherwise each polarity has its own lowest interfaces. A change in their bonding can outweigh the imperfect screening, and reverse the sign. The barriers' changes on switching also miss our mark. Eight are a mean of 0.7 eV (130%) from measured ones, which is worse than guessing no change. SrRuO₃'s screening length on BaTiO₃ is 2.1 and 3.4 times two measured ones. An electrode twice as thick moved two stacks' changes by 0.05 eV (14 and 10%). Faces of nearly the same energy can have very different barriers, and the search can miss a lower one. Between HfO₂, Hf₀.₅Zr₀.₅O₂ and ZrO₂ on one electrode, beyond the usual shift between those films, 30% of the barriers differed by over 0.25 eV (14% of their mean), and the worst by 2.5 eV, which can reverse the change on switching. So such a difference may come from the face that was found, and not from the film or electrode."], "members": [{"member": "Ir(111)", "note": "Its cell has 45 Å², with an electrode strained by up to 2%.", "r²SCAN+rVV10": 0.29, "PBEsol": 0.25, "LDA": 0.25, "RPBE": 0.25, "TASK": 0.36}, {"member": "Pt(111)", "note": "Its cell has 45 Å², with an electrode strained by up to 3%. It has doubts on a distorted electrode.", "r²SCAN+rVV10": 0.42, "PBEsol": 0.38, "LDA": 0.38, "RPBE": 0.38, "TASK": 0.47}, {"member": "Rh(111)", "note": "Its cell has 45 Å², with an electrode strained by up to 3%.", "r²SCAN+rVV10": 0.3, "PBEsol": 0.25, "LDA": 0.26, "RPBE": 0.26, "TASK": 0.36}, {"member": "Ru(0001)", "note": "Its cell has 45 Å², with an electrode strained by up to 3%.", "r²SCAN+rVV10": 0.13, "PBEsol": 0.1, "LDA": 0.1, "RPBE": 0.11, "TASK": 0.19}], "agreement": {"margin": 0.05, "all methods": {"on_each_member's_sign": {"agree": 4, "disagree": 0}, "on_each_pair's_order": {"agree": 5, "disagree": 0, "too_close_to_tell": 1}}, "PBEsol against r²SCAN+rVV10": {"on_each_member's_sign": {"agree": 4, "disagree": 0}, "on_each_pair's_order": {"agree": 5, "disagree": 0, "too_close_to_tell": 1}, "mean_difference": -0.04, "mean_absolute_difference_as_percent_of_the_mean_size": 14.0, "mean_absolute_difference_in_changes_between_members_as_percent_of_their_mean_size": 6.8}, "LDA against r²SCAN+rVV10": {"on_each_member's_sign": {"agree": 4, "disagree": 0}, "on_each_pair's_order": {"agree": 5, "disagree": 0, "too_close_to_tell": 1}, "mean_difference": -0.0375, "mean_absolute_difference_as_percent_of_the_mean_size": 13.2, "mean_absolute_difference_in_changes_between_members_as_percent_of_their_mean_size": 3.4}, "RPBE against r²SCAN+rVV10": {"on_each_member's_sign": {"agree": 4, "disagree": 0}, "on_each_pair's_order": {"agree": 5, "disagree": 0, "too_close_to_tell": 1}, "mean_difference": -0.035, "mean_absolute_difference_as_percent_of_the_mean_size": 12.3, "mean_absolute_difference_in_changes_between_members_as_percent_of_their_mean_size": 6.8}, "TASK against r²SCAN+rVV10": {"on_each_member's_sign": {"agree": 4, "disagree": 0}, "on_each_pair's_order": {"agree": 5, "disagree": 0, "too_close_to_tell": 1}, "mean_difference": 0.06, "mean_absolute_difference_as_percent_of_the_mean_size": 21.1, "mean_absolute_difference_in_changes_between_members_as_percent_of_their_mean_size": 6.8}}}, {"quantity": "the top electrode's effective screening length, in Å", "methods_and_checks": ["Each is a shorted, periodic stack at 0 K, relaxed in r²SCAN+rVV10 in VASP from one domain, with interfaces that the learned potential PET-MAD proposed. The other methods are single points on that structure. The electrodes are strained onto the film, by amounts and in cells that can differ between members. An alloy is one ordered arrangement. A stack with an electrode of pure Fe, Co or Ni has collinear spin, and any other has no spin, even if it's magnetic. A barrier is the distance from the Fermi level to the film's band edge, extrapolated to its outermost cations along the straight line of the electrostatic potential at its middle's atoms, whose slope is the field. In a polar (001) fluorite that line is fitted with a tail from each face, which falls to 31% a plane, so its field is the one that the middle would have without the faces' distortions. The effective screening length is ε₀ times the barrier's change on switching, over the displacement field's. A cubic electrode on a perovskite starts from one registry in both polarities, and otherwise each polarity has its own lowest interfaces. A change in their bonding can outweigh the imperfect screening, and reverse the sign. The barriers' changes on switching also miss our mark. Eight are a mean of 0.7 eV (130%) from measured ones, which is worse than guessing no change. SrRuO₃'s screening length on BaTiO₃ is 2.1 and 3.4 times two measured ones. An electrode twice as thick moved two stacks' changes by 0.05 eV (14 and 10%). Faces of nearly the same energy can have very different barriers, and the search can miss a lower one. Between HfO₂, Hf₀.₅Zr₀.₅O₂ and ZrO₂ on one electrode, beyond the usual shift between those films, 30% of the barriers differed by over 0.25 eV (14% of their mean), and the worst by 2.5 eV, which can reverse the change on switching. So such a difference may come from the face that was found, and not from the film or electrode."], "members": [{"member": "Ir(111)", "note": "Its cell has 45 Å², with an electrode strained by up to 2%.", "r²SCAN+rVV10": 0.042}, {"member": "Pt(111)", "note": "Its cell has 45 Å², with an electrode strained by up to 3%. It has doubts on a distorted electrode.", "r²SCAN+rVV10": 0.064}, {"member": "Rh(111)", "note": "Its cell has 45 Å², with an electrode strained by up to 3%.", "r²SCAN+rVV10": 0.043}, {"member": "Ru(0001)", "note": "Its cell has 45 Å², with an electrode strained by up to 3%.", "r²SCAN+rVV10": 0.017}]}, {"quantity": "the built-in voltage, as the top's electron barrier less the bottom's at no displacement field, in V", "methods_and_checks": ["Each is a shorted, periodic stack at 0 K, relaxed in r²SCAN+rVV10 in VASP from one domain, with interfaces that the learned potential PET-MAD proposed. The other methods are single points on that structure. The electrodes are strained onto the film, by amounts and in cells that can differ between members. An alloy is one ordered arrangement. A stack with an electrode of pure Fe, Co or Ni has collinear spin, and any other has no spin, even if it's magnetic. A barrier is the distance from the Fermi level to the film's band edge, extrapolated to its outermost cations along the straight line of the electrostatic potential at its middle's atoms, whose slope is the field. In a polar (001) fluorite that line is fitted with a tail from each face, which falls to 31% a plane, so its field is the one that the middle would have without the faces' distortions. The four built-in voltages that we checked against measurements were a mean of 1.3 V (about 190%) off, and two had the wrong sign. Faces of nearly the same energy can have very different barriers, and the search can miss a lower one. Between HfO₂, Hf₀.₅Zr₀.₅O₂ and ZrO₂ on one electrode, beyond the usual shift between those films, 30% of the barriers differed by over 0.25 eV (14% of their mean), and the worst by 2.5 eV, which can reverse the change on switching. So such a difference may come from the face that was found, and not from the film or electrode."], "members": [{"member": "Ir(111)", "note": "Its cell has 45 Å², with an electrode strained by up to 2%.", "r²SCAN+rVV10": -0.62, "PBEsol": -0.54, "LDA": -0.53, "RPBE": -0.54, "TASK": -0.77}, {"member": "Pt(111)", "note": "Its cell has 45 Å², with an electrode strained by up to 3%. It has doubts on a distorted electrode.", "r²SCAN+rVV10": -0.92, "PBEsol": -0.82, "LDA": -0.81, "RPBE": -0.81, "TASK": -1.1}, {"member": "Rh(111)", "note": "Its cell has 45 Å², with an electrode strained by up to 3%.", "r²SCAN+rVV10": -0.51, "PBEsol": -0.45, "LDA": -0.45, "RPBE": -0.46, "TASK": -0.63}, {"member": "Ru(0001)", "note": "Its cell has 45 Å², with an electrode strained by up to 3%.", "r²SCAN+rVV10": -0.35, "PBEsol": -0.29, "LDA": -0.29, "RPBE": -0.3, "TASK": -0.44}], "agreement": {"margin": 0.05, "all methods": {"on_each_member's_sign": {"agree": 4, "disagree": 0}, "on_each_pair's_order": {"agree": 6, "disagree": 0}}, "PBEsol against r²SCAN+rVV10": {"on_each_member's_sign": {"agree": 4, "disagree": 0}, "on_each_pair's_order": {"agree": 6, "disagree": 0}, "mean_difference": 0.075, "mean_absolute_difference_as_percent_of_the_mean_size": 12.5, "mean_absolute_difference_in_changes_between_members_as_percent_of_their_mean_size": 7.7}, "LDA against r²SCAN+rVV10": {"on_each_member's_sign": {"agree": 4, "disagree": 0}, "on_each_pair's_order": {"agree": 6, "disagree": 0}, "mean_difference": 0.08, "mean_absolute_difference_as_percent_of_the_mean_size": 13.3, "mean_absolute_difference_in_changes_between_members_as_percent_of_their_mean_size": 9.9}, "RPBE against r²SCAN+rVV10": {"on_each_member's_sign": {"agree": 4, "disagree": 0}, "on_each_pair's_order": {"agree": 6, "disagree": 0}, "mean_difference": 0.0725, "mean_absolute_difference_as_percent_of_the_mean_size": 12.1, "mean_absolute_difference_in_changes_between_members_as_percent_of_their_mean_size": 11.5}, "TASK against r²SCAN+rVV10": {"on_each_member's_sign": {"agree": 4, "disagree": 0}, "on_each_pair's_order": {"agree": 6, "disagree": 0}, "mean_difference": -0.135, "mean_absolute_difference_as_percent_of_the_mean_size": 22.5, "mean_absolute_difference_in_changes_between_members_as_percent_of_their_mean_size": 16.5}}}, {"quantity": "the energy polarised upwards less downwards, in J/m²", "methods_and_checks": ["Each is a shorted, periodic stack at 0 K, relaxed in r²SCAN+rVV10 in VASP from one domain, with interfaces that the learned potential PET-MAD proposed. The other methods are single points on that structure. The electrodes are strained onto the film, by amounts and in cells that can differ between members. An alloy is one ordered arrangement. A stack with an electrode of pure Fe, Co or Ni has collinear spin, and any other has no spin, even if it's magnetic. These energies have no measured values to be checked against. Faces of nearly the same energy can have very different barriers, and the search can miss a lower one. Between HfO₂, Hf₀.₅Zr₀.₅O₂ and ZrO₂ on one electrode, beyond the usual shift between those films, 30% of the barriers differed by over 0.25 eV (14% of their mean), and the worst by 2.5 eV, which can reverse the change on switching. So such a difference may come from the face that was found, and not from the film or electrode."], "members": [{"member": "Ir(111)", "note": "Its cell has 45 Å², with an electrode strained by up to 2%.", "r²SCAN+rVV10": 0.45, "PBEsol": 0.46, "LDA": 0.48, "RPBE": 0.33}, {"member": "Pt(111)", "note": "Its cell has 45 Å², with an electrode strained by up to 3%. It has doubts on a distorted electrode.", "r²SCAN+rVV10": 0.63, "PBEsol": 0.67, "LDA": 0.7, "RPBE": 0.53}, {"member": "Rh(111)", "note": "Its cell has 45 Å², with an electrode strained by up to 3%.", "r²SCAN+rVV10": 0.35, "PBEsol": 0.39, "LDA": 0.41, "RPBE": 0.29}, {"member": "Ru(0001)", "note": "Its cell has 45 Å², with an electrode strained by up to 3%.", "r²SCAN+rVV10": 0.23, "PBEsol": 0.24, "LDA": 0.25, "RPBE": 0.18}], "agreement": {"margin": 0.03, "all methods": {"on_each_member's_sign": {"agree": 4, "disagree": 0}, "on_each_pair's_order": {"agree": 6, "disagree": 0}}, "PBEsol against r²SCAN+rVV10": {"on_each_member's_sign": {"agree": 4, "disagree": 0}, "on_each_pair's_order": {"agree": 6, "disagree": 0}, "mean_difference": 0.025, "mean_absolute_difference_as_percent_of_the_mean_size": 6.0, "mean_absolute_difference_in_changes_between_members_as_percent_of_their_mean_size": 9.2}, "LDA against r²SCAN+rVV10": {"on_each_member's_sign": {"agree": 4, "disagree": 0}, "on_each_pair's_order": {"agree": 6, "disagree": 0}, "mean_difference": 0.045, "mean_absolute_difference_as_percent_of_the_mean_size": 10.8, "mean_absolute_difference_in_changes_between_members_as_percent_of_their_mean_size": 13.8}, "RPBE against r²SCAN+rVV10": {"on_each_member's_sign": {"agree": 4, "disagree": 0}, "on_each_pair's_order": {"agree": 6, "disagree": 0}, "mean_difference": -0.0825, "mean_absolute_difference_as_percent_of_the_mean_size": 19.9, "mean_absolute_difference_in_changes_between_members_as_percent_of_their_mean_size": 19.2}}}, {"quantity": "the energy of the change, with the film polarised upwards, in eV for each atom or OH added, removed or replaced, against the gases' molecules", "methods_and_checks": ["Each is a shorted, periodic stack at 0 K, relaxed in r²SCAN+rVV10 in VASP from one domain, with interfaces that the learned potential PET-MAD proposed. The other methods are single points on that structure. The electrodes are strained onto the film, by amounts and in cells that can differ between members. An alloy is one ordered arrangement. A stack with an electrode of pure Fe, Co or Ni has collinear spin, and any other has no spin, even if it's magnetic. These energies have no measured values to be checked against. Faces of nearly the same energy can have very different barriers, and the search can miss a lower one. Between HfO₂, Hf₀.₅Zr₀.₅O₂ and ZrO₂ on one electrode, beyond the usual shift between those films, 30% of the barriers differed by over 0.25 eV (14% of their mean), and the worst by 2.5 eV, which can reverse the change on switching. So such a difference may come from the face that was found, and not from the film or electrode."], "members": [{"member": "Ir(111)", "note": "Its cell has 45 Å², with an electrode strained by up to 2%.", "r²SCAN+rVV10": 3.81, "PBEsol": 3.51, "LDA": 3.97, "RPBE": 2.96}, {"member": "Pt(111)", "note": "Its cell has 45 Å², with an electrode strained by up to 3%. It has doubts on a distorted electrode.", "r²SCAN+rVV10": 3.66, "PBEsol": 3.31, "LDA": 3.73, "RPBE": 2.91}, {"member": "Rh(111)", "note": "Its cell has 45 Å², with an electrode strained by up to 3%.", "r²SCAN+rVV10": 3.98, "PBEsol": 3.64, "LDA": 4.08, "RPBE": 3.15}, {"member": "Ru(0001)", "note": "Its cell has 45 Å², with an electrode strained by up to 3%.", "r²SCAN+rVV10": 4.4, "PBEsol": 4.04, "LDA": 4.51, "RPBE": 3.52}], "agreement": {"margin": 0.05, "all methods": {"on_each_member's_sign": {"agree": 4, "disagree": 0}, "on_each_pair's_order": {"agree": 5, "disagree": 0, "too_close_to_tell": 1}}, "PBEsol against r²SCAN+rVV10": {"on_each_member's_sign": {"agree": 4, "disagree": 0}, "on_each_pair's_order": {"agree": 6, "disagree": 0}, "mean_difference": -0.338, "mean_absolute_difference_as_percent_of_the_mean_size": 8.5, "mean_absolute_difference_in_changes_between_members_as_percent_of_their_mean_size": 7.9}, "LDA against r²SCAN+rVV10": {"on_each_member's_sign": {"agree": 4, "disagree": 0}, "on_each_pair's_order": {"agree": 6, "disagree": 0}, "mean_difference": 0.11, "mean_absolute_difference_as_percent_of_the_mean_size": 2.8, "mean_absolute_difference_in_changes_between_members_as_percent_of_their_mean_size": 11.7}, "RPBE against r²SCAN+rVV10": {"on_each_member's_sign": {"agree": 4, "disagree": 0}, "on_each_pair's_order": {"agree": 5, "disagree": 0, "too_close_to_tell": 1}, "mean_difference": -0.828, "mean_absolute_difference_as_percent_of_the_mean_size": 20.9, "mean_absolute_difference_in_changes_between_members_as_percent_of_their_mean_size": 17.2}}}, {"quantity": "the energy of the change, with the film polarised downwards, in eV for each atom or OH added, removed or replaced, against the gases' molecules", "methods_and_checks": ["Each is a shorted, periodic stack at 0 K, relaxed in r²SCAN+rVV10 in VASP from one domain, with interfaces that the learned potential PET-MAD proposed. The other methods are single points on that structure. The electrodes are strained onto the film, by amounts and in cells that can differ between members. An alloy is one ordered arrangement. A stack with an electrode of pure Fe, Co or Ni has collinear spin, and any other has no spin, even if it's magnetic. These energies have no measured values to be checked against. Faces of nearly the same energy can have very different barriers, and the search can miss a lower one. Between HfO₂, Hf₀.₅Zr₀.₅O₂ and ZrO₂ on one electrode, beyond the usual shift between those films, 30% of the barriers differed by over 0.25 eV (14% of their mean), and the worst by 2.5 eV, which can reverse the change on switching. So such a difference may come from the face that was found, and not from the film or electrode."], "members": [{"member": "Ir(111)", "note": "Its cell has 45 Å², with an electrode strained by up to 2%.", "r²SCAN+rVV10": 3.49, "PBEsol": 3.18, "LDA": 3.63, "RPBE": 2.73}, {"member": "Pt(111)", "note": "Its cell has 45 Å², with an electrode strained by up to 3%. It has doubts on a distorted electrode.", "r²SCAN+rVV10": 3.21, "PBEsol": 2.83, "LDA": 3.24, "RPBE": 2.54}, {"member": "Rh(111)", "note": "Its cell has 45 Å², with an electrode strained by up to 3%.", "r²SCAN+rVV10": 3.73, "PBEsol": 3.37, "LDA": 3.79, "RPBE": 2.94}, {"member": "Ru(0001)", "note": "Its cell has 45 Å², with an electrode strained by up to 3%.", "r²SCAN+rVV10": 4.24, "PBEsol": 3.87, "LDA": 4.33, "RPBE": 3.39}], "agreement": {"margin": 0.05, "all methods": {"on_each_member's_sign": {"agree": 4, "disagree": 0}, "on_each_pair's_order": {"agree": 6, "disagree": 0}}, "PBEsol against r²SCAN+rVV10": {"on_each_member's_sign": {"agree": 4, "disagree": 0}, "on_each_pair's_order": {"agree": 6, "disagree": 0}, "mean_difference": -0.355, "mean_absolute_difference_as_percent_of_the_mean_size": 9.7, "mean_absolute_difference_in_changes_between_members_as_percent_of_their_mean_size": 6.6}, "LDA against r²SCAN+rVV10": {"on_each_member's_sign": {"agree": 4, "disagree": 0}, "on_each_pair's_order": {"agree": 6, "disagree": 0}, "mean_difference": 0.08, "mean_absolute_difference_as_percent_of_the_mean_size": 2.2, "mean_absolute_difference_in_changes_between_members_as_percent_of_their_mean_size": 10.8}, "RPBE against r²SCAN+rVV10": {"on_each_member's_sign": {"agree": 4, "disagree": 0}, "on_each_pair's_order": {"agree": 6, "disagree": 0}, "mean_difference": -0.768, "mean_absolute_difference_as_percent_of_the_mean_size": 20.9, "mean_absolute_difference_in_changes_between_members_as_percent_of_their_mean_size": 17.1}}}]}